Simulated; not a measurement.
{"series": "Capture at the levels of B_C–Ge_C in diamond", "what_changes": "the charge", "about": "These values are gathered from the members' own records, and the series may have further members that aren't given here. A pair of members is compared in the methods that have both. The methods disagree on it if two put it in opposite orders, each by more than any stated margin, and it's otherwise too close to tell if one is within that margin. Signs are counted likewise. A percentage is null where the mean size is within the margin. Agreement between methods doesn't show that they're right.", "quantities": [{"quantity": "the level above the valence band, in eV", "methods_and_checks": ["DFT, in supercells of 120 to 224 sites, with the screened hybrid HSE06, r²SCAN with 1/ε∞ of exact exchange (DD-r²SCAN), the middle-range hybrid HISS and plain r²SCAN. Each has its own band edges and its own curves, along the line between the two charges' minima. A small v is a vacancy. HSE06's levels passed their lab check, missing 55 measured ones, mostly in Si, Ge and GaN, by 0.13 eV on average (10% of the gap), while HISS's and r²SCAN's failed it. HSE06's differences within a host missed by 0.14 eV, nearly their own mean size, its only three in oxides were about 0.4 eV too shallow, and no gate oxide or silicon nitride was checked."], "members": [{"member": "(+1/0)", "HSE06": 0.49, "DD-r²SCAN": 0.53, "HISS": 0.65, "r²SCAN": 0.09}, {"member": "(0/-1)", "note": "Its own record has further notes.", "HSE06": 1.57, "DD-r²SCAN": 1.7, "HISS": 1.85, "r²SCAN": 1.15}], "agreement": {"margin": 0.03, "all methods": {"on_each_member's_sign": {"agree": 2, "disagree": 0}, "on_each_pair's_order": {"disagree": 0}}, "DD-r²SCAN against HSE06": {"on_each_member's_sign": {"agree": 2, "disagree": 0}, "on_each_pair's_order": {"disagree": 0}, "mean_difference": 0.085, "mean_absolute_difference_as_percent_of_the_mean_size": 8.3, "mean_absolute_difference_in_changes_between_members_as_percent_of_their_mean_size": 8.3}, "HISS against HSE06": {"on_each_member's_sign": {"agree": 2, "disagree": 0}, "on_each_pair's_order": {"disagree": 0}, "mean_difference": 0.22, "mean_absolute_difference_as_percent_of_the_mean_size": 21.4, "mean_absolute_difference_in_changes_between_members_as_percent_of_their_mean_size": 11.1}, "r²SCAN against HSE06": {"on_each_member's_sign": {"agree": 2, "disagree": 0}, "on_each_pair's_order": {"disagree": 0}, "mean_difference": -0.41, "mean_absolute_difference_as_percent_of_the_mean_size": 39.8, "mean_absolute_difference_in_changes_between_members_as_percent_of_their_mean_size": 1.9}}}, {"quantity": "the mean of the two charges' relaxation energies, in eV", "methods_and_checks": ["DFT, in supercells of 120 to 224 sites, with the screened hybrid HSE06, r²SCAN with 1/ε∞ of exact exchange (DD-r²SCAN), the middle-range hybrid HISS and plain r²SCAN. Each has its own band edges and its own curves, along the line between the two charges' minima. A small v is a vacancy. These missed their lab check: 20 in HSE06, mostly in GaN, were too large by 0.17 eV on average (53% of their mean), as an offset and not a factor, though changes within a host were good to 28%."], "members": [{"member": "(+1/0)", "HSE06": 0.41, "DD-r²SCAN": 0.39, "HISS": 0.49, "r²SCAN": 0.27}, {"member": "(0/-1)", "note": "Its own record has further notes.", "HSE06": 0.35, "DD-r²SCAN": 0.36, "HISS": 0.39, "r²SCAN": 0.31}], "agreement": {"margin": 0.03, "all methods": {"on_each_member's_sign": {"agree": 2, "disagree": 0}, "on_each_pair's_order": {"agree": 0}}, "DD-r²SCAN against HSE06": {"on_each_member's_sign": {"agree": 2, "disagree": 0}, "on_each_pair's_order": {"agree": 0, "disagree": 0}, "mean_difference": -0.005, "mean_absolute_difference_as_percent_of_the_mean_size": 3.9, "mean_absolute_difference_in_changes_between_members_as_percent_of_their_mean_size": 50.0}, "HISS against HSE06": {"on_each_member's_sign": {"agree": 2, "disagree": 0}, "on_each_pair's_order": {"disagree": 0}, "mean_difference": 0.06, "mean_absolute_difference_as_percent_of_the_mean_size": 15.8, "mean_absolute_difference_in_changes_between_members_as_percent_of_their_mean_size": 66.7}, "r²SCAN against HSE06": {"on_each_member's_sign": {"agree": 2, "disagree": 0}, "on_each_pair's_order": {"agree": 0}, "mean_difference": -0.09, "mean_absolute_difference_as_percent_of_the_mean_size": 23.7, "mean_absolute_difference_in_changes_between_members_as_percent_of_their_mean_size": 166.7}}}, {"quantity": "the classical barrier to capturing a hole, in eV, where the level is in the gap and the curves give one under 2.5", "methods_and_checks": ["DFT, in supercells of 120 to 224 sites, with the screened hybrid HSE06, r²SCAN with 1/ε∞ of exact exchange (DD-r²SCAN), the middle-range hybrid HISS and plain r²SCAN. Each has its own band edges and its own curves, along the line between the two charges' minima. A small v is a vacancy. These missed their lab check: half of 16 in HSE06 were 0.12 to 2.3 eV where the measured activation energy is under 0.09, so a high one doesn't show that the real capture is slow."], "members": [{"member": "(+1/0)", "HSE06": 0.01, "DD-r²SCAN": 0.03, "HISS": 0.03, "r²SCAN": 0.03}, {"member": "(0/-1)", "note": "Its own record has further notes. HSE06's, DD-r²SCAN's, HISS's and r²SCAN's rest on an extended curve."}]}]}